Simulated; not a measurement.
{"formula": "Sc10NiZn3", "space_group": "P6_3/mmc", "property": "relaxed structure and formation energy", "method": {"name": "r²SCAN", "program": "dft", "known_error": "On alloys and other crystals with few anions or none in our tests, it missed measured formation enthalpies by 0.05 eV per atom and volumes by 1.5% on average. Its competing phases and elements may have used any of our builds. Put on one zero, their energies agreed within 0.13 meV per atom in nine of ten, but about one magnetic run in fifty ended in another state."}, "notes": ["A learned potential took the relaxation's first steps, and DFT finished it. No distortion of lower symmetry was looked for, except any that an order of spins or orbitals brings, so the crystal may be unstable against one.", "The hull is built from a list of measured and predicted phases of these elements, in the same method. Most of those were relaxed by a learned potential and then loosely by DFT, which in a few left the potential's cell as it was.", "In our tests the cohesive energies of 22 transition metals missed by 0.4 eV per atom on average, and a compound carries its elements' errors in proportion.", "The states at the Fermi level are averaged over about 0.1 eV.", "A label such as Sc1 counts that element's sites, in the structure's order.", "The formation energy is relative to hcp Sc (ferromagnetic in r²SCAN, unlike the real metal; the moments lower that metal by about 40 meV per Sc atom), ferromagnetic fcc Ni and hcp Zn.", "Our list of phases has no other structure of this formula, so none was compared."], "values": {"formation_energy_eV_per_atom": -0.282, "energy_above_hull_meV_per_atom": 0, "cohesive_energy_eV_per_atom": 3.81, "band_gap_eV": 0.0, "states_at_fermi_level_per_eV_per_atom": 0.49, "unenhanced_sommerfeld_coefficient_mJ_per_K2_per_mol_of_atoms": 1.15, "density_g_per_cm3": 4.0, "volume_Å3_per_atom": 20.87, "magnetic_order": "none", "dimensions_of_bonding": 3, "is_polar": false, "nearest_neighbours_Å": {"Sc–Ni": 2.52, "Sc–Zn": 2.79}, "neighbours": {"Sc1": "6 Zn at 2.79 Å and 6 Sc at 3.21 Å [icosahedron]", "Sc2": "2 Zn at 2.89 Å (171° apart), 1 Ni at 3.20 Å and 10 Sc (4 at 3.23, 2 at 3.27 and 4 at 3.32 Å)", "Sc3": "1 Ni at 2.52 Å, 3 Zn (1 at 3.07 and 2 at 3.19 Å) and 10 Sc at 3.21 to 3.35 Å", "Ni": "9 Sc (6 at 2.52 and 3 at 3.20 Å)", "Zn": "10 Sc at 2.79 to 3.19 Å and 2 Zn at 3.03 Å [icosahedron]"}, "lowest_mixture_of_other_formulas": [{"formula": "Sc2Zn", "space_group": "Pnma", "share_of_atoms": 0.643, "formation_energy_eV_per_atom": -0.295, "structure_is_from": "OQMD"}, {"formula": "Sc3Ni", "space_group": "Pnma", "share_of_atoms": 0.286, "formation_energy_eV_per_atom": -0.257, "structure_is_by_analogy": true}, {"formula": "Sc", "share_of_atoms": 0.071}], "energy_above_that_mixture_meV_per_atom": -18}, "structure": {"cell": {"a": 8.804, "c": 8.708}, "sites": [["Sc", "2a", 0, 0, 0], ["Sc", "6h", 0.543, 0.086, 0.25], ["Sc", "12k", 0.2074, 0.4148, 0.0629], ["Ni", "2c", "1/3", "2/3", 0.25], ["Zn", "6h", 0.8852, 0.7704, 0.25]], "relaxed_in": "r²SCAN", "before_relaxation": {"source": "a guess, made by putting other elements into another crystal's structure, and relaxing or resizing it with learned potentials", "space_group": "P6_3/mmc", "cell": {"a": 8.761, "c": 8.84}, "sites": [["Sc", "2a", 0, 0, 0], ["Sc", "6h", 0.5431, 0.0862, 0.25], ["Sc", "12k", 0.208, 0.416, 0.0629], ["Ni", "2c", "1/3", "2/3", 0.25], ["Zn", "6h", 0.8859, 0.7718, 0.25]]}}, "notes_on_the_results": {"notes": ["The relaxed crystal is itself among the listed phases, one built by analogy with a form of Y₁₀NiCd₃.", "No lower state came from starting with parallel spins."]}, "run_times": {"relaxation_and_ground_state": ["The learned potential PET-OMat, first guess at the structure, which DFT may not use (28 atoms): 9 s on 4 vCPUs (AMD EPYC).", "r²SCAN single point (28 atoms, 3×3×3 k-mesh, spin-polarised): 78 s on 4 vCPUs (Intel Xeon).", "r²SCAN single point, 4 runs (28 atoms): from 17 s (5×5×5 k-mesh, light settings) to 38 s (6×6×6 k-mesh) on 16 vCPUs (Intel Xeon), summing to 1.9 min.", "r²SCAN relaxation (28 atoms, 5×5×5 k-mesh, 5 steps): 27 s on 16 vCPUs (Intel Xeon).", "r²SCAN single point with band energies (28 atoms, 5×5×5 k-mesh, bands at 58 k-points): 72 s on 16 vCPUs (Intel Xeon).", "Together these used 62 vCPU-minutes."]}}